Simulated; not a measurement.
{"formula": "Y2Cu7Zn3", "space_group": "P2/m", "property": "electric field gradients and quadrupole couplings", "method": {"name": "r²SCAN", "program": "dft", "known_error": "In our tests on 74 crystals, 83 quadrupole couplings of various elements lay typically 10% from the measured ones, and within 25% four times in five, though small ones can be far off."}, "notes": ["The gradients are for atoms at rest. Vzz is the tensor's principal value of largest size. A coupling is the size of eQVzz/h, for the isotope's tabulated quadrupole moment Q (Stone, IAEA, INDC(NDS)-0833, 2021). A site's number counts its element's sites in the structure's order."], "caution": "Some of these results are doubtful; see the notes after them.", "structure": {"cell": {"a": 5.039, "b": 4.109, "c": 8.75, "beta": 90.27}, "sites": [["Y", "2m", 0.2494, 0, 0.248], ["Cu", "1b", 0, 0.5, 0], ["Cu", "1e", 0.5, 0.5, 0], ["Cu", "1f", 0, 0.5, 0.5], ["Cu", "2m", 0.2455, 0, 0.5813], ["Cu", "2m", 0.2513, 0, 0.9196], ["Zn", "1h", 0.5, 0.5, 0.5], ["Zn", "2n", 0.2445, 0.5, 0.7526]], "relaxed_in": "r²SCAN", "starting_structure": "a guess, made by putting other elements into another crystal's structure, and relaxing or resizing it with learned potentials"}, "values": {"sites": {"Y": {"Vzz_1e21_V_per_m2": 5.12, "asymmetry": 0.19}, "Cu1": {"Vzz_1e21_V_per_m2": 4.12, "asymmetry": 0.01, "Vzz_axis": "at 56° to its shortest bond (to Zn)", "isotope": "63Cu", "quadrupole_coupling_size_MHz": 21.9, "highest_NQR_line_MHz": 11.0}, "Cu2": {"Vzz_1e21_V_per_m2": 4.31, "asymmetry": 0.06, "Vzz_axis": "at 88° to its shortest bond (to Cu)", "isotope": "63Cu", "quadrupole_coupling_size_MHz": 22.9, "highest_NQR_line_MHz": 11.5}, "Cu3": {"Vzz_1e21_V_per_m2": 3.4, "asymmetry": 0.74, "Vzz_axis": "at 89° to its shortest bond (to Cu)", "isotope": "63Cu", "quadrupole_coupling_size_MHz": 18.1, "highest_NQR_line_MHz": 9.84}, "Cu4": {"Vzz_1e21_V_per_m2": -2.64, "asymmetry": 0.53, "Vzz_axis": "along b", "isotope": "63Cu", "quadrupole_coupling_size_MHz": 14.0, "highest_NQR_line_MHz": 7.34}, "Cu5": {"Vzz_1e21_V_per_m2": -2.97, "asymmetry": 0.48, "Vzz_axis": "along b", "isotope": "63Cu", "quadrupole_coupling_size_MHz": 15.8, "highest_NQR_line_MHz": 8.2}, "Zn1": {"Vzz_1e21_V_per_m2": 3.76, "asymmetry": 0.36, "isotope": "67Zn", "quadrupole_coupling_size_MHz": 11.1, "highest_NQR_line_MHz": 3.25}, "Zn2": {"Vzz_1e21_V_per_m2": 3.82, "asymmetry": 0.02, "isotope": "67Zn", "quadrupole_coupling_size_MHz": 11.3, "highest_NQR_line_MHz": 3.38}}}, "ground_state": {"method": "r²SCAN", "program": "dft", "energy_above_hull_meV_per_atom": 1, "magnetic_order": "none"}, "notes_on_the_results": {"notes": ["By Löwdin's projections, Cu1's d orbitals hold 9.78 electrons, and dxy + dx²−y² − (dxz + dyz)/2 − dz² is 0.00, with z along the axis of Vzz; Cu2's d orbitals hold 9.78 electrons, and dxy + dx²−y² − (dxz + dyz)/2 − dz² is −0.01, with z along the axis of Vzz; Cu3's d orbitals hold 9.78 electrons, and dxy + dx²−y² − (dxz + dyz)/2 − dz² is 0.00, with z along the axis of Vzz. These counts move charge from anions to cations, so they compare only between sites with like neighbours, and to about 0.03 electron. A positive imbalance makes Vzz more positive, but uneven p orbitals, which aren't counted, often outweigh it.", "At Y, Zn1 and Zn2, a coarser mesh of k-points may change the gradient by up to a quarter, or by 0.04 × 10²¹ V/m² where it is small."]}, "run_times": {"this_property": ["r²SCAN single point with electric field gradients, 2 runs (12 atoms): 22 s (448 k-points) and 37 s (990 k-points) on 16 vCPUs (AMD EPYC).", "r²SCAN single point (12 atoms, 480 k-points): 32 s on 16 vCPUs (AMD EPYC).", "Together these used 24 vCPU-minutes."]}}